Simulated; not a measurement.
{"formula": "Cs3AcTa2O8", "space_group": "P-3m1", "property": "orbital make-up of the electronic states", "method": {"name": "r²SCAN, with Löwdin's projections of the states", "program": "our DFT code", "known_error": "In our tests on 61 crystals, our DFT code and VASP agreed within 0.05 eV on a centre and 1 point on a share nine times in ten, but another choice of orbitals often changes a share by 10 to 60% of itself, and typically moves a centre by 0.1 eV, or by 0.3 for an early metal's d and 0.7 for a metal's p."}, "notes": ["Our DFT code projects the states on free atoms' orbitals, made orthogonal by Löwdin's method, and our own script averages over energy, so counts and shares are approximate.", "A shell's centre is the mean energy of the middle 80% of its filled states, over all its element's atoms, and its marks are the means around their 10% and 90% points. Its count includes its share of the bonds, so a formally empty shell has one too.", "What a shell has below the lowest energy that is counted, as in the 2s bands of N, O and F, is left out, so its count can be short.", "Energies are from the valence-band top, and states are counted down to −12 eV, or −17 for Cs 5p. A shell may have gaps between its marks, so its centre is a mean and needn't be a level. Weight in a distant band can pull a mark far out, and the centre too.", "The shares of the highest filled and the lowest empty state are means over any states that are degenerate with them. Those within 0.3 eV can differ, since a flatter band nearby can outweigh that state.", "The empty d shell of Cs isn't projected on, so the other atoms' shares take in part of that weight.", "The d shell of Ac is wide enough to take in part of the neighbours' states, so its weight in the filled states can be too high.", "The f shell of Ac is empty in the free atom, so its count is mixed in from other states, and its weight in the filled states depends much on the projection.", "These states are calculated without spin–orbit coupling, which would split Cs 5p and Ta 5d.", "The remaining notes are on the crystal's structure and ground state.", "In a wide-gap oxide of Ti, V, Nb, Ta, Mo or W, the gap in r²SCAN is typically 0 to 15% below the measured edge of absorption, by our tests."], "caution": "Some of these results are doubtful; see the notes after them.", "values": {"filled_shells": {"Cs 5p": {"electrons_per_atom": 5.9, "centre_eV": -6.46, "lower_mark_eV": -6.6, "upper_mark_eV": -5.9}, "Ac 6d": {"electrons_per_atom": 1.1, "centre_eV": -2.22, "lower_mark_eV": -5.0, "upper_mark_eV": -0.7}, "Ac 5f": {"electrons_per_atom": 0.5, "centre_eV": -1.64, "lower_mark_eV": -5.0, "upper_mark_eV": -0.5}, "Ta 5d": {"electrons_per_atom": 2.6, "centre_eV": -2.31, "lower_mark_eV": -3.3, "upper_mark_eV": -1.8}, "O 2p": {"electrons_per_atom": 4.9, "centre_eV": -1.32, "lower_mark_eV": -2.7, "upper_mark_eV": -0.2}}, "shares_within_0.3_eV_of_the_valence_band_top_percent": {"O 2p": 96, "Ta 5d": 1, "the rest": 2}, "shares_within_0.3_eV_of_the_conduction_band_bottom_percent": {"Ac 6d": 1, "O 2p": 1, "Ta 5d": 1, "the rest": 97}, "shares_of_the_highest_filled_state_percent": {"O 2p": 97, "Ta 5d": 1, "the rest": 2}, "shares_of_the_lowest_empty_state_percent": {"Ac 6d": 1, "the rest": 99}}, "structure": {"cell": {"a": 6.542, "c": 8.451}, "sites": [["Cs", "1a", 0, 0, 0], ["Cs", "2d", "1/3", "2/3", 0.2954], ["Ac", "1b", 0, 0, 0.5], ["Ta", "2d", "1/3", "2/3", 0.7508], ["O", "2d", "1/3", "2/3", 0.9642], ["O", "6i", 0.1777, 0.8223, 0.676]], "relaxed_in": "r²SCAN", "starting_structure": "a calculated one from the Alexandria database"}, "ground_state": {"method": "r²SCAN", "program": "our DFT code", "energy_above_hull_meV_per_atom": 25, "magnetic_order": "none"}, "notes_on_the_results": {"notes": ["The highest energy at which Cs 5p holds most of the states is −6.25 eV, and the next band begins 3.25 eV above that.", "The rest of the states lies in shells that aren't named, such as most elements' outer s, or in no orbital, as between the atoms. At the conduction-band bottom it is so large that the named shells are a poor description. Most metals' empty p shells aren't projected on, so their neighbours' counts and shares take in part of that weight."]}, "run_times": {"this_property": ["Our DFT code, r²SCAN single point with density of states (14 atoms, 75 k-points, 700-point k-mesh for the density of states): 22 s on 16 vCPUs (Intel Xeon)."]}}